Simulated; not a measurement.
{"material": "A free film of polar orthorhombic (Pca2₁) ZrO2 with (001) faces, 6 layers of cations thick, in a 1×2 cell, at its crystal's own lattice, with 2 × (OH⁻ added on the polarisation's positive face and H⁺ added on its negative one) in the cell, doped with 1 × (2 Lu for Zr and 1 O vacancy) in the cell", "series": ["A free film of polar orthorhombic (Pca2₁) ZrO2 with (001) faces, 6 layers of cations thick, in a 1×2 cell, at its crystal's own lattice, with 2 × (OH⁻ added on the polarisation's positive face and H⁺ added on its negative one) in the cell, doped with 1 × (a dopant's neutral group) in the cell. What changes is the dopant.", "A free film of a compound in the phase polar orthorhombic (Pca2₁) with (001) faces, 6 layers of cations thick, in a 1×2 cell, at its crystal's own lattice, with 2 × (OH⁻ added on the polarisation's positive face and H⁺ added on its negative one) in the cell, doped with 1 × (2 Lu for the host's cation and 1 O vacancy) in the cell. What changes is the compound.", "A free film of ZrO2, 6 layers of cations thick, with 4 in each, at its crystal's own lattice, doped with 1 × (2 Lu for Zr and 1 O vacancy) in the cell. What changes is the phase and its face."], "method": "Plane-wave PAW DFT in VASP 6.6.1, with static nuclei and a 600 eV cutoff, on a neutral periodic film of Zr22Lu2O49H4 with 14 Å of vacuum and a dipole correction. It was cut from the crystal's r²SCAN+rVV10 structure (indexed on a cell of 5.273, 5.062 and 5.085 Å at 90.0°, 90.0° and 90.0°), with a face of 5.062 × 10.546 Å at 90.0°. The 4f shell of Lu is held in the core. Energies are on a 2×1 k-mesh that is shifted off Γ. Levels are on a 2×1 one with Γ, which can miss a band's edge, and so are HSE06's energies, as differences from r²SCAN+rVV10's. One-shot HSE06 is HSE06's energy and levels on r²SCAN+rVV10's orbitals, without self-consistency. There is no vibrational energy, substrate or electrode. The cell has 24 cation sites, 4 in each layer, so the dopants aren't dilute. At each depth the learned potential PET-MAD, with an electrostatic term of ours, searched their sites and surroundings, from the undoped film's r²SCAN+rVV10 structure. The dopants stay in the named layers of cations, or for an anion beside them, and anything that only balances their charge may lie about a layer further. The middle is only 2 layers under a face's, so it isn't the bulk. It is both central layers, which dopants may share, so the sign of the vacuum's step there can depend on which the search took. The faces' water and hydroxyls start as in the undoped film. Their protons may move, and their O may be replaced or taken, but they weren't otherwise searched again. A vacancy is the undoped film's site that ends empty, so one at an adsorbed water's or hydroxyl's place means that this has filled the vacancy in the lattice. r²SCAN+rVV10 relaxed the lowest few, with every atom free and steps from PET-MAD, and the other functionals' values are single points on the lowest that keeps the phase, or failing that the lowest. For the solution energy the undoped film takes up 2 cations of bixbyite Lu2O3 and gives off 2 cations of monoclinic ZrO2. By our own mark, a doped film keeps its phase if the bonds of the half of its cations that lie furthest from the dopants are, as vectors, within 0.16 Å of the undoped film's on average.", "known_errors": ["r²SCAN+rVV10's segregation energies, against 4 estimated from annealed surfaces (Y in ZrO2 and Al2O3, Ca in MgO and Mg in Al2O3): 143% off on average (our mark is 50%), and 3 are too large in size; 4 of 4 have the right sign. This missed our marks. Their trends across dopants, and the solution energies, are unchecked.", "The crystals' ionisation energies in HSE06, one-shot or self-consistent, against 9 from photoemission on oxides and GaN: 7% off on average (our mark is 10%), and 3 are too large in size; the changes between them are 71% off (mark 50%), and 24 of 27 go the right way. This missed our marks.", "A search with twice the effort, from another seed, found a lower form, by over 0.05 eV a cell, in 3 of 35 of the dopants' depths that keep their phase. The largest gain was 1.05 eV a cell, or 70% of their mean solution energy.", "With hydrogen on the faces, the levels depend on which of several nearly tied arrangements is lowest. In 33 of our first 94 watered films with several forms, those within 0.1 eV of each other differed by over 0.5 eV in the vacuum's step, and by up to 1.9 eV, or 30% of an ionisation energy.", "In PBEsol, Quantum ESPRESSO's energies for each area differ from VASP's by 1.1% on average, in 82 of our bare films.", "On average over the 319 of our bare ZrO2 films that had both, one-shot HSE06 differs from self-consistent HSE06 by 0.2% in the energy for each area, +0.05 eV (+0.6%) in the ionisation energy and +0.12 eV (+2.4%) in the gap.", "A dopant's own empty level may be further off. One-shot gaps are wider than self-consistent ones by 10% in TiO2, 32% in CeO2, and within 5% of them in our other compounds that had both.", "A doped film often has several nearly tied forms, and which is lowest can change the vacuum's step by 1 eV, or as much as its whole size."], "doubts": ["Some of these results are doubtful; see the notes after them."], "thickness_at_the_crystal's_density_nm": 1.53, "the_polarisation's_positive_face": "bottom", "segregation_energy_eV_per_Lu": {"about": "The film's energy with the dopants there, over that with them in its middle.", "in the top layer": {"r²SCAN+rVV10": -0.133, "r²SCAN": -0.107, "PBEsol": -0.101, "LDA": -0.149, "one-shot HSE06": -0.141, "methods_agree_on_the_sign": "yes"}, "in the bottom layer": {"r²SCAN+rVV10": 0.017, "r²SCAN": 0.037, "PBEsol": 0.055, "LDA": 0.045, "one-shot HSE06": 0.043, "methods_agree_on_the_sign": "too close to tell"}}, "about_the_edges": "Against the vacuum beside each face. The film's own edges are its last filled and first empty levels, wherever in the film they lie.", "the_undoped_film's_own_edges_eV": {"r²SCAN+rVV10": {"top": {"ionisation_energy": 5.89, "electron_affinity": 1.75}, "bottom": {"ionisation_energy": 6.8, "electron_affinity": 2.66}, "gap": 4.14}, "one-shot HSE06": {"top": {"ionisation_energy": 6.64, "electron_affinity": 1.3}, "bottom": {"ionisation_energy": 7.55, "electron_affinity": 2.22}, "gap": 5.34}}, "about_the_sites": "Coordinations are Hoppe's effective ones, with their weighted bond lengths, and charges are Bader's. A vacancy's place is the undoped film's O site that is left over when the others are paired with the doped film's anions. Those often move so that two or more sites share the vacancy, and another of them, a few Å away, could then as well have been given.", "with_the_dopants": {"in the top layer": {"search": "PET-MAD relaxed 1258 starts, of which 0 left the phase, and r²SCAN+rVV10 relaxed 3. Of PET-MAD's starts, 19 came from the forms that like dopants or hosts take. The others ended +0.03 and +0.05 eV from this one.", "r²SCAN+rVV10_change_in_the_bonds_far_from_them_A": 0.02, "that_change_in_each_layer_from_the_top_A": [0.4, 0.37, 0.15, 0.04, 0.01, 0.01], "solution_energy_eV_per_Lu": {"r²SCAN+rVV10": -0.149, "r²SCAN": -0.162, "PBEsol": -0.194, "LDA": -0.209, "one-shot HSE06": -0.25, "methods_agree_on_the_sign": "yes"}, "change_from_the_undoped_film_in_the_top's_vacuum_over_the_bottom's_eV": {"r²SCAN+rVV10": 0.82, "r²SCAN": 0.82, "PBEsol": 0.76, "LDA": 0.78}, "the_film's_own_edges_eV": {"r²SCAN+rVV10": {"top": {"ionisation_energy": 6.34, "electron_affinity": 2.58}, "bottom": {"ionisation_energy": 6.43, "electron_affinity": 2.67}, "gap": 3.76}, "one-shot HSE06": {"top": {"ionisation_energy": 7.1, "electron_affinity": 2.14}, "bottom": {"ionisation_energy": 7.19, "electron_affinity": 2.23}, "gap": 4.96}}, "r²SCAN+rVV10_sites": [{"what": "Lu", "depth_under_the_top_layer_A": -0.07, "coordination": 5.9, "bond_A": 2.204, "bader_charge_e": 2.12}, {"what": "Lu", "depth_under_the_top_layer_A": -0.05, "distances_to_those_before_A": [3.35], "coordination": 5.7, "bond_A": 2.185, "bader_charge_e": 2.14}, {"what": "O vacancy", "depth_under_the_top_layer_A": 1.27, "distances_to_those_before_A": [4.19, 4.66]}]}, "in the middle": {"search": "PET-MAD relaxed 1068 starts, of which 232 left the phase, and r²SCAN+rVV10 relaxed 6. Of PET-MAD's starts, 15 came from the forms that like dopants or hosts take. The others ended -0.25 (out of the phase), +0.00, +0.15, +0.21 and +0.23 (out of the phase) eV from this one.", "r²SCAN+rVV10_change_in_the_bonds_far_from_them_A": 0.14, "that_change_in_each_layer_from_the_top_A": [0.49, 0.52, 0.32, 0.17, 0.05, 0.02], "solution_energy_eV_per_Lu": {"r²SCAN+rVV10": -0.016, "r²SCAN": -0.056, "PBEsol": -0.093, "LDA": -0.06, "one-shot HSE06": -0.109, "methods_agree_on_the_sign": "too close to tell"}, "change_from_the_undoped_film_in_the_top's_vacuum_over_the_bottom's_eV": {"r²SCAN+rVV10": 1.37, "r²SCAN": 1.37, "PBEsol": 1.3, "LDA": 1.32}, "the_film's_own_edges_eV": {"r²SCAN+rVV10": {"top": {"ionisation_energy": 7.06, "electron_affinity": 3.05}, "bottom": {"ionisation_energy": 6.6, "electron_affinity": 2.59}, "gap": 4.01}, "one-shot HSE06": {"top": {"ionisation_energy": 7.82, "electron_affinity": 2.61}, "bottom": {"ionisation_energy": 7.35, "electron_affinity": 2.14}, "gap": 5.21}}, "r²SCAN+rVV10_sites": [{"what": "Lu", "depth_under_the_top_layer_A": 5.07, "coordination": 5.9, "bond_A": 2.197, "bader_charge_e": 2.11}, {"what": "Lu", "depth_under_the_top_layer_A": 5.09, "distances_to_those_before_A": [3.38], "coordination": 5.7, "bond_A": 2.195, "bader_charge_e": 2.12}, {"what": "O vacancy", "depth_under_the_top_layer_A": 3.44, "distances_to_those_before_A": [3.2, 2.02]}]}, "in the bottom layer": {"search": "PET-MAD relaxed 1403 starts, of which 0 left the phase, and r²SCAN+rVV10 relaxed 5. Of PET-MAD's starts, 18 came from the forms that like dopants or hosts take. The others ended +0.00, +0.04, +0.07 and +0.07 eV from this one.", "r²SCAN+rVV10_change_in_the_bonds_far_from_them_A": 0.02, "that_change_in_each_layer_from_the_top_A": [0.01, 0.02, 0.03, 0.09, 0.28, 0.97], "solution_energy_eV_per_Lu": {"r²SCAN+rVV10": 0.001, "r²SCAN": -0.019, "PBEsol": -0.038, "LDA": -0.015, "one-shot HSE06": -0.066, "methods_agree_on_the_sign": "too close to tell"}, "change_from_the_undoped_film_in_the_top's_vacuum_over_the_bottom's_eV": {"r²SCAN+rVV10": -0.59, "r²SCAN": -0.59, "PBEsol": -0.52, "LDA": -0.51}, "the_film's_own_edges_eV": {"r²SCAN+rVV10": {"top": {"ionisation_energy": 5.45, "electron_affinity": 1.69}, "bottom": {"ionisation_energy": 6.95, "electron_affinity": 3.19}, "gap": 3.76}, "one-shot HSE06": {"top": {"ionisation_energy": 6.22, "electron_affinity": 1.3}, "bottom": {"ionisation_energy": 7.72, "electron_affinity": 2.8}, "gap": 4.92}}, "r²SCAN+rVV10_sites": [{"what": "Lu", "depth_under_the_top_layer_A": 12.64, "coordination": 5.7, "bond_A": 2.209, "bader_charge_e": 2.14}, {"what": "Lu", "depth_under_the_top_layer_A": 12.43, "distances_to_those_before_A": [3.64], "coordination": 5.7, "bond_A": 2.197, "bader_charge_e": 2.12}, {"what": "O vacancy", "depth_under_the_top_layer_A": 13.97, "distances_to_those_before_A": [2.36, 2.55]}]}}, "r²SCAN+rVV10_structure_with_the_dopants_in_the_top_layer": {"cell_A": [[5.062, 0.0, 0.0], [0.0, 10.546, 0.0], [0.0, 0.0, 30.6]], "fractional_positions": {"H": "0.3909 0.6559 0.7710; 0.5637 0.3163 0.7692; 0.6922 0.4515 0.2425; 0.3111 0.1806 0.2290", "O": "0.4963 0.3776 0.7487; 0.5076 0.1124 0.7418; 0.4163 0.6586 0.7399; 0.0249 0.9083 0.7208; 0.8822 0.6672 0.6811; 0.0438 0.4163 0.6772; 0.9377 0.1537 0.6743; 0.5148 0.8704 0.6646; 0.5258 0.3560 0.6586; 0.4251 0.6126 0.6563; 0.4525 0.1111 0.6553; 0.0581 0.8262 0.6244; 0.9227 0.5716 0.5947; 0.9350 0.0600 0.5912; 0.0551 0.3108 0.5906; 0.5293 0.3823 0.5762; 0.5298 0.8767 0.5756; 0.4530 0.6329 0.5733; 0.4740 0.1325 0.5732; 0.0910 0.9275 0.5144; 0.0785 0.4342 0.5113; 0.9414 0.6813 0.5112; 0.9356 0.1785 0.5097; 0.5488 0.3624 0.4924; 0.4661 0.1119 0.4912; 0.5607 0.8627 0.4900; 0.4795 0.6128 0.4899; 0.0878 0.3082 0.4316; 0.1073 0.8045 0.4307; 0.9321 0.0558 0.4297; 0.9309 0.5570 0.4284; 0.5456 0.3777 0.4096; 0.4651 0.1243 0.4089; 0.4723 0.6270 0.4061; 0.5653 0.8760 0.4056; 0.9044 0.1947 0.3536; 0.0965 0.9319 0.3515; 0.9413 0.6846 0.3500; 0.0847 0.4380 0.3496; 0.4394 0.1215 0.3273; 0.5381 0.3636 0.3271; 0.5558 0.8705 0.3197; 0.4763 0.6166 0.3192; 0.8767 0.0522 0.2834; 0.0623 0.3029 0.2718; 0.1257 0.8173 0.2672; 0.9309 0.5677 0.2648; 0.5426 0.3923 0.2437; 0.4321 0.1196 0.2416", "Lu": "0.2806 0.2478 0.7019; 0.6761 0.5021 0.7014", "Zr": "0.7117 0.0171 0.7019; 0.2033 0.7636 0.6936; 0.7052 0.7244 0.6213; 0.2375 0.4701 0.6205; 0.7315 0.2303 0.6180; 0.2777 0.9887 0.6137; 0.7347 0.5113 0.5354; 0.2729 0.2643 0.5326; 0.7446 0.0133 0.5323; 0.2950 0.7557 0.5285; 0.2708 0.4792 0.4508; 0.7391 0.2266 0.4501; 0.2787 0.9792 0.4492; 0.7582 0.7287 0.4486; 0.2650 0.2612 0.3698; 0.7255 0.5072 0.3672; 0.3068 0.7650 0.3654; 0.7426 0.0184 0.3643; 0.8125 0.7317 0.2913; 0.2386 0.9915 0.2871; 0.2401 0.4649 0.2862; 0.7085 0.2294 0.2845"}}, "notes_on_the_results": {"doubts": ["The film with the dopants in the middle is only metastable. Another, in which the bonds far from them change by 0.38 Å, lies 0.25 eV a cell lower in r²SCAN+rVV10. No barrier towards the lower film was calculated, so this one may only rest on a shoulder on the way there.", "With the dopants in the middle, the bonds of a face's layer change by 0.49 Å, though the film passes our mark, so the values that count from it include that rearrangement.", "The undoped film may have such a lower form too, whether or not its own record has found one, so this doesn't show that the dopants cause it."]}, "run_times": ["a crystal's r²SCAN+rVV10 relaxation in VASP, with steps from PET-MAD, 2 runs (12 atoms): 274 to 1,361 s each on 16 vCPUs (AMD EPYC).", "a search of the faces with the learned potential PET-MAD, 4 runs (36 to 78 atoms): 276 to 700 s each on 16 vCPUs (AMD EPYC, Intel Xeon).", "a film's r²SCAN+rVV10 relaxation in VASP, with steps from PET-MAD, 26 runs (77 to 78 atoms): 769 to 2,536 s each on 16 vCPUs (AMD EPYC, Intel Xeon).", "a search of the dopants' sites with the learned potential PET-MAD, 16 runs (77 atoms): 260 to 1,942 s each on 32 vCPUs (AMD EPYC, Intel Xeon).", "a search of the dopants' sites with the learned potential PET-MAD, 11 runs (77 atoms): 37 to 168 s each on 8 vCPUs (AMD EPYC, Intel Xeon).", "a film's single points in VASP, in r²SCAN+rVV10, r²SCAN, PBEsol and the LDA, with Bader's charges by critic2, 4 runs (77 to 78 atoms): 2,068 to 3,666 s each on 16 vCPUs (AMD EPYC, Intel Xeon).", "a film's one-shot HSE06 single point in VASP, after one in r²SCAN+rVV10, 4 runs (77 to 78 atoms): 845 to 1,166 s each on 32 vCPUs (AMD EPYC).", "a crystal's single points in VASP, in r²SCAN+rVV10, r²SCAN, PBEsol and the LDA, with Bader's charges by critic2 (24 atoms): 511 s on 8 vCPUs (AMD EPYC).", "a crystal's one-shot HSE06 single point in VASP, after one in r²SCAN+rVV10, 2 runs (24 to 40 atoms): 177 to 975 s each on 16 vCPUs (AMD EPYC).", "a crystal's r²SCAN+rVV10 relaxation in VASP, with steps from PET-MAD (40 atoms): 1,282 s on 32 vCPUs (Intel Xeon).", "a crystal's single points in VASP, in r²SCAN+rVV10, r²SCAN, PBEsol and the LDA, with Bader's charges by critic2 (40 atoms): 1,402 s on 32 vCPUs (Intel Xeon).", "a crystal's single points in VASP, in r²SCAN+rVV10, r²SCAN, PBEsol and the LDA, with Bader's charges by critic2 (12 atoms): 179 s on 16 vCPUs (AMD EPYC).", "a crystal's one-shot HSE06 single point in VASP, after one in r²SCAN+rVV10 (12 atoms): 197 s on 8 vCPUs (AMD EPYC)."]}